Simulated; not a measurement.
{"formula": "SrMnRhP2", "space_group": "I-4m2", "property": "magnetic moments under pressure", "method": {"name": "r²SCAN, from cells of slightly less and more volume with the shape and atoms relaxed, at 0 K", "program": "dft", "known_error": "In our tests of r²SCAN on three strongly magnetic metals, the net moment's fall with pressure was within 12% of the measured one in two of them, but three times too small in YFe₂, and in 29 crystals whose d ln m/d ln V was 1 or more, another meta-GGA found no magnetic order in half, and typically differed by a factor of two in the rest."}, "notes": ["The remaining notes are on the crystal's structure and ground state.", "r²SCAN can give a metal moments that are too large, or that the real one lacks, and can choose the wrong order."], "caution": "The crystal's structure or ground state is in some doubt; see the notes after the results.", "values": {"log_moment_slope_with_log_volume": 0.74, "hydrostatic_bulk_modulus_GPa": 73.0}, "structure": {"cell": {"a": 3.949, "c": 11.852}, "sites": [["Sr", "2a", 0, 0, 0], ["Mn", "2c", 0, 0.5, 0.25], ["Rh", "2d", 0, 0.5, 0.75], ["P", "4e", 0, 0, 0.3581]], "relaxed_in": "r²SCAN", "starting_structure": "a calculated one from the Open Quantum Materials Database"}, "ground_state": {"method": "r²SCAN", "program": "dft", "energy_above_hull_meV_per_atom": 74, "magnetic_order": "antiferromagnetic"}, "notes_on_the_results": {"notes": ["With 2% less and more volume (steps of 0.02 in ln V), and the shape and atoms relaxed, in the same magnetic order, the pressure changes by +1.52 and −1.40 GPa, which is a bulk modulus of 73.0 GPa. Each 1% of volume changes a by 0.23% and c by 0.54%.", "The integral of the spin density's size, which is 0.78 μB per atom, changes by −1.52% when squeezed and by +1.46% when stretched, so d ln m/d ln V is 0.74.", "The remaining notes are on the crystal's structure and ground state.", "In its magnetic order, a distortion strains the crystal by up to 0.6% and shifts atoms by up to 0.02 Å, which is averaged out in the structure that is given."]}, "run_times": {"this_property": ["r²SCAN relaxation in a fixed cell, 7 runs (10 atoms, 525 k-points, spin-polarised): from 23 s (1 step) to 59 s (5 steps) on 16 vCPUs (AMD EPYC), summing to 4.8 min."]}}